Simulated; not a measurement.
{"formula": "Cs2V4O9", "space_group": "I-42d", "property": "orbital make-up of the electronic states", "method": {"name": "r²SCAN+U (U = 1 eV on V), with Löwdin's projections of the states", "program": "our DFT code", "known_error": "In our tests on eleven compounds of Cr to Ni, VASP's U, which acts on other orbitals than our DFT code's, gave the d states 1 to 9 points more of the valence edge, in one made the lowest empty state another band's, and moved the d states' centre up by up to 0.4 eV and the anion's p down by up to 0.6 in the five where those were compared, while another choice of orbitals often changes a share by 10 to 60% of itself."}, "notes": ["Our DFT code projects the states on free atoms' orbitals, made orthogonal by Löwdin's method, and our own script averages over energy, so counts and shares are approximate.", "A shell's centre is the mean energy of the middle 80% of its filled states, over all its element's atoms, and its marks are the means around their 10% and 90% points. Its count includes its share of the bonds, so a formally empty shell has one too.", "What a shell has below the lowest energy that is counted, as in the 2s bands of N, O and F, is left out, so its count can be short.", "Energies are from the valence-band top, and states are counted down to −12 eV, or −17 for Cs 5p. A shell may have gaps between its marks, so its centre is a mean and needn't be a level. Weight in a distant band can pull a mark far out, and the centre too.", "The U lowers the filled states of the shell that it acts on and raises the empty ones, so these figures depend on its size.", "The shares of the highest filled and the lowest empty state are means over any states that are degenerate with them. Those within 0.3 eV can differ, since a flatter band nearby can outweigh that state.", "The rest of the states lies in shells that aren't named, such as most elements' outer s, or in no orbital, as between the atoms. Most metals' empty p shells aren't projected on, so their neighbours' counts and shares take in part of that weight.", "The empty d shell of Cs isn't projected on, so the other atoms' shares take in part of that weight.", "These states are calculated without spin–orbit coupling, which would split Cs 5p.", "The remaining notes are on the crystal's structure and ground state.", "r²SCAN+U can choose the wrong magnetic order, or give one to a crystal that really has none.", "A U can give moments to a compound with one d electron that really has none, as it does the metal SrVO₃, and VO₂, whose ions really pair."], "caution": "The crystal's structure or ground state is in some doubt; see the notes after the results.", "values": {"filled_shells": {"Cs 5p": {"electrons_per_atom": 6.0, "centre_eV": -7.99, "lower_mark_eV": -8.4, "upper_mark_eV": -7.2}, "V 3d": {"electrons_per_atom": 3.0, "centre_eV": -3.42, "lower_mark_eV": -5.8, "upper_mark_eV": -0.1}, "O 2p": {"electrons_per_atom": 4.9, "centre_eV": -3.88, "lower_mark_eV": -5.8, "upper_mark_eV": -2.5}}, "shares_within_0.3_eV_of_the_valence_band_top_percent": {"V 3d": 79, "O 2p": 19, "the rest": 2}, "shares_within_0.3_eV_of_the_conduction_band_bottom_percent": {"V 3d": 74, "O 2p": 20, "the rest": 5}, "shares_of_the_highest_filled_state_percent": {"V 3d": 78, "O 2p": 20, "the rest": 2}, "shares_of_the_lowest_empty_state_percent": {"V 3d": 74, "O 2p": 22, "the rest": 4}}, "structure": {"cell": {"a": 5.731, "c": 30.554}, "sites": [["Cs", "8d", 0.2708, 0.25, 0.125], ["V", "16e", 0.1426, 0.7103, 0.0241], ["O", "4a", 0, 0, 0], ["O", "16e", 0.121, 0.6849, 0.4836], ["O", "16e", 0.2149, 0.7359, 0.1753]], "relaxed_in": "r²SCAN+U (U = 1 eV on V)", "starting_structure": "a calculated one from the Materials Project"}, "ground_state": {"method": "r²SCAN+U", "program": "our DFT code", "energy_above_hull_meV_per_atom": 0, "magnetic_order": "antiferromagnetic", "kind_of_order_is_decided_in_this_method": false}, "notes_on_the_results": {"notes": ["The highest energy at which Cs 5p holds most of the states is −7.42 eV, and the next band begins 0.65 eV above that.", "The remaining notes are on the crystal's structure and ground state.", "The magnetic order is undecided, since the lowest states are too close to rank with confidence.", "The electrons with a U may settle in several states, and this is the lowest that a search found in this cell."]}, "run_times": {"this_property": ["Our DFT code, r²SCAN+U single point with density of states (60 atoms, 48 k-points, 7×7×7 k-mesh for the density of states, spin-polarised): 21 min on 16 vCPUs (AMD EPYC)."]}}